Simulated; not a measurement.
{"formula": "KCr4O8", "space_group": "I4/m", "property": "electric field gradients and quadrupole couplings", "method": {"name": "r²SCAN+U (U = 1 eV on Cr)", "program": "dft", "known_error": "In our tests on 74 crystals, none a known magnet or with a U, 83 quadrupole couplings lay typically 10% from the measured ones, but small ones can be far off, and in four salts with nearly degenerate d orbitals Fe's Mössbauer splittings were mostly 1.6 to 3 times too large."}, "notes": ["The gradients are for atoms at rest. Vzz is the tensor's principal value of largest size. A coupling is the size of eQVzz/h, for the isotope's tabulated quadrupole moment Q (Stone, IAEA, INDC(NDS)-0833, 2021). A site's number counts its element's sites in the structure's order.", "The gradients are those of the magnetic state, whose order, uneven filling of the orbitals or slight distortion can give a site a gradient or an asymmetry that the structure's symmetry forbids. Where it makes a site's atoms differ, the largest is given. An NQR line leaves out the hyperfine field of that order, which would split it.", "The remaining notes are on the crystal's structure and ground state.", "r²SCAN+U can choose the wrong magnetic order, or give one to a crystal that really has none."], "caution": "Some of these results are doubtful; see the notes after them.", "structure": {"cell": {"a": 9.766, "c": 2.945}, "sites": [["K", "2a", 0, 0, 0], ["Cr", "8h", 0.1524, 0.3361, 0], ["O", "8h", 0.0396, 0.6626, 0], ["O", "8h", 0.2975, 0.6542, 0]], "relaxed_in": "r²SCAN+U (U = 1 eV on Cr)", "starting_structure": "a calculated one from the Materials Project"}, "values": {"sites": {"K": {"Vzz_1e21_V_per_m2": 2.93, "asymmetry": 0.0, "Vzz_axis": "along c (towards a neighbouring K)", "isotope": "39K", "quadrupole_coupling_size_MHz": 4.28, "highest_NQR_line_MHz": 2.14}, "Cr": {"Vzz_1e21_V_per_m2": -4.2, "asymmetry": 0.86, "isotope": "53Cr", "quadrupole_coupling_size_MHz": 15.2, "highest_NQR_line_MHz": 8.5}, "O1": {"Vzz_1e21_V_per_m2": 1.66, "asymmetry": 0.5, "isotope": "17O", "quadrupole_coupling_size_MHz": 1.03, "highest_NQR_line_MHz": 0.295}, "O2": {"Vzz_1e21_V_per_m2": -1.32, "asymmetry": 0.04, "isotope": "17O", "quadrupole_coupling_size_MHz": 0.817, "highest_NQR_line_MHz": 0.245}}}, "ground_state": {"method": "r²SCAN+U", "program": "dft", "energy_above_hull_meV_per_atom": 8, "magnetic_order": "ferromagnetic"}, "notes_on_the_results": {"notes": ["At Cr, O1 and O2, a coarser mesh of k-points may change the gradient by up to a quarter, or by 0.04 × 10²¹ V/m² where it is small.", "Where the asymmetry is near 1, Vzz's sign and axis say little.", "The remaining notes are on the crystal's structure and ground state.", "The electrons with a U may settle in several states, and this is the lowest that a search found in this cell.", "The crystal comes out as a metal with its U, which suits insulators: a U favours moments, and an order of charges or orbitals that would open a gap can be missed."]}, "run_times": {"this_property": ["r²SCAN+U single point with electric field gradients, 2 runs (13 atoms, spin-polarised): 35 s (625 k-points) and 40 s (1,536 k-points) on 16 vCPUs."]}}